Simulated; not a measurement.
{"formula": "C12H8AgN3O5", "space_group": "P-1", "property": "effective masses", "method": {"name": "r²SCAN+rVV10 without spin–orbit coupling or phonons, as the bare bands' conductivity masses, averaged over each edge's carriers at 300 K", "program": "The DFT code and BoltzTraP2 26.3.1", "known_error": "We have no test on bands as narrow as its holes', whose masses depend strongly on the functional, and whose real carriers often hop as small polarons, while in our tests the electrons' masses of 12 semiconductors were 8% off HSE06's."}, "notes": ["A carrier's mass is the harmonic mean over directions.", "The distance to the next band is the least at one k-point, among the states within 0.1 eV of the edge.", "Values are capped at 50 mₑ. A heavier mass is only rough, and the interpolation's noise can make it far too light.", "Coordinates of k are in the reciprocal axes of the conventional cell.", "The remaining notes are on the crystal's structure and ground state.", "r²SCAN+rVV10 puts Cu's and Ag's filled d levels too high, so such a compound's gap is typically 0.6 to 1.1 eV too narrow, and can close."], "structure": {"cell": {"a": 5.101, "b": 10.309, "c": 10.87, "alpha": 99.78, "beta": 99.72, "gamma": 91.99}, "sites": [["Ag", "2i", 0.1375, 0.1854, 0.4579], ["C", "2i", 0.0273, 0.4074, 0.2873], ["C", "2i", 0.0495, 0.397, 0.8105], ["C", "2i", 0.0745, 0.4866, 0.1989], ["C", "2i", 0.1614, 0.5532, 0.636], ["C", "2i", 0.2349, 0.3609, 0.7336], ["C", "2i", 0.2921, 0.4394, 0.6468], ["C", "2i", 0.3174, 0.8137, 0.9561], ["C", "2i", 0.3201, 0.2564, 0.2156], ["C", "2i", 0.3683, 0.8961, 0.8609], ["C", "2i", 0.3685, 0.3362, 0.1218], ["C", "2i", 0.4617, 0.6975, 0.9602], ["C", "2i", 0.4538, 0.1406, 0.2192], ["O", "2i", 0.1217, 0.9352, 0.3729], ["O", "2i", 0.1507, 0.8457, 0.0249], ["O", "2i", 0.2429, 0.4485, 0.1166], ["O", "2i", 0.2915, 0.7907, 0.4819], ["O", "2i", 0.4547, 0.097, 0.6087], ["N", "2i", 0.155, 0.2934, 0.2958], ["N", "2i", 0.2328, 0.0038, 0.8585], ["N", "2i", 0.3176, 0.8764, 0.4144], ["H", "2i", 0.0019, 0.337, 0.8777], ["H", "2i", 0.0926, 0.0251, 0.9137], ["H", "2i", 0.204, 0.6156, 0.57], ["H", "2i", 0.2399, 0.056, 0.7883], ["H", "2i", 0.3381, 0.2719, 0.7411], ["H", "2i", 0.4427, 0.4112, 0.5895], ["H", "2i", 0.418, 0.0801, 0.2878], ["H", "2i", 0.4271, 0.6347, 0.0269]], "relaxed_in": "r²SCAN+rVV10", "starting_structure": "a measured one from the Crystallography Open Database"}, "values": {"electron_mass_mₑ": 2.6, "electron_masses_by_direction_mₑ": {"at 28° from [1−1−1]": 1.2, "at 21° from [111]": 3.0, "at 6° from [01−1]": "over 50"}, "electron_density_of_states_mass_mₑ": 3.9, "effective_density_of_conduction_states_at_300_K_per_cm3": 2e+20, "conduction_bottom_at": "zone-boundary point k = (0.5, 0.5, −0.5)", "distance_to_the_next_conduction_band_eV": 0.06, "hole_mass_mₑ": 3.2, "hole_masses_by_direction_mₑ": {"at 9° from [1−1−1]": 1.2, "at 29° from the normal to the bc plane": 13, "at 11° from [01−1]": "over 50"}, "hole_density_of_states_mass_mₑ": 5.3, "effective_density_of_valence_states_at_300_K_per_cm3": 3e+20, "valence_top_at": "zone-boundary point k = (0.5, 0, 0)", "distance_to_the_next_valence_band_eV": 0.07}, "ground_state": {"method": "r²SCAN+rVV10", "program": "dft", "energy_above_hull_meV_per_atom": 387, "magnetic_order": "none"}, "notes_on_the_results": {"notes": ["The conduction band comes within 0.02 eV of its bottom at the zone-boundary point k = (0.5, 0, 0) too.", "Electrons, whose edge lies at the zone-boundary point k = (0.5, 0.5, −0.5): 1.19 mₑ at 28° from [1−1−1], 3.04 at 21° from [111] and 340 at 6° from [01−1], with a harmonic mean of 2.56. Their band comes within 0.02 eV of that edge at the zone-boundary point k = (0.5, 0, 0), where the gap counts as direct. Their density-of-states mass, with all bands and valleys, is 3.95 mₑ. At the edge's own wavevector, the next band lies 0.20 eV higher. Among the states within 0.1 eV of the edge, that vertical distance falls to about 0.06 eV.", "Holes, whose edge lies at the zone-boundary point k = (0.5, 0, 0): 1.19 mₑ at 9° from [1−1−1], 12.6 at 29° from the normal to the bc plane and 51 at 11° from [01−1], with a harmonic mean of 3.20. Their density-of-states mass, with all bands and valleys, is 5.28 mₑ. At the edge's own wavevector, the next band lies 0.22 eV lower. Among the states within 0.1 eV of the edge, that vertical distance falls to about 0.07 eV."]}, "run_times": {"this_property": ["r²SCAN+rVV10 single point with band energies, 5 runs (58 atoms, 20 k-points): from 19 s (bands at 55 k-points) to 96 s (bands at 320 k-points) on 16 vCPUs (AMD EPYC), summing to 4.5 min.", "BoltzTraP2, band interpolation and Boltzmann transport (58 atoms, 6 bands, 585 irreducible k-points): 7 s on 4 vCPUs (AMD EPYC).", "Together these used 72 vCPU-minutes."]}}